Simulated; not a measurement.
{"formula": "LaY3Mg2", "space_group": "P4/mmm", "property": "magnetic ground state among collinear orders", "method": {"name": "r²SCAN", "program": "dft", "known_error": "On metals with no moment on V to Ni or in an f shell in our tests, it told rightly whether a magnet has a net moment or is an antiferromagnet in 4 of 7, gave moments to 7 of 18 that have no magnetic order, and made weak magnets' moments several times too large. Its competing phases and elements may have used any of our builds. Put on one zero, their energies agreed within 0.13 meV per atom in nine of ten, but about one magnetic run in fifty ended in another state."}, "notes": ["The moments are spins alone, and a site's is that within a sphere whose radius is about 0.4 of its atom's shortest bond.", "A label such as Y1 counts that element's sites, in the structure's order."], "caution": "Some of these results are doubtful; see the notes after them.", "values": {"magnetic_order": "ferromagnetic", "kind_of_order_is_decided_in_this_method": false, "net_moment_μB_per_formula_unit": 0.5, "magnetisation_T": 0.032, "site_moments_μB": {"La": 0.07, "Y1": -0.08, "Y2": 0.12}, "spin_polarisation_at_fermi_level_percent": -17, "list_of_orders": [{"order": "parallel spins", "energy_meV_per_magnetic_atom": 0}, {"order": "no moments", "energy_meV_per_magnetic_atom": 4.4}]}, "structure": {"cell": {"a": 3.782, "c": 12.744}, "sites": [["La", "1a", 0, 0, 0], ["Y", "1d", 0.5, 0.5, 0.5], ["Y", "2h", 0.5, 0.5, 0.1984], ["Mg", "2g", 0, 0, 0.3498]], "relaxed_in": "r²SCAN", "starting_structure": "a calculated one from the Alexandria database"}, "ground_state": {"method": "r²SCAN", "program": "dft", "energy_above_hull_meV_per_atom": 28}, "notes_on_the_results": {"notes": ["By their coarse meshes of k-points, the list's energies can be several meV off.", "The polarisation is averaged over about 0.1 eV, and is negative since it favours the minority spin.", "The magnetic order is undecided, since the lowest states are too close to rank with confidence. One of them has no moments, and the values are for another. DFT often gives a metal weak moments that the real one lacks, so this one's may not be real.", "This is the lowest state found from seven collinear starts. The list's distances and energies, per La or Y atom, are from rougher runs with fewer k-points, on the structure relaxed from parallel spins. With the full k-points, and relaxed only where that promised a gain, the best other state lies 2.6 meV per La or Y atom higher."]}}